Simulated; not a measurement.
{"formula": "MnCrAsO6", "space_group": "P4_2nm", "property": "dielectric response", "method": {"name": "r²SCAN+U (U = 1.7 eV on Mn and 1 eV on Cr) finite displacements for the vibrations and the Born charges, by forces and Berry phases, and HSE06 perturbation theory for the electronic permittivity, at 0 K, in its magnetic order", "program": "dft", "known_error": "In our tests of this method on magnetic insulators in which HSE06 gave a value, most of them with a U, the electronic permittivity was typically 5% from the measured one (12 crystals, whose mean errors reached 10%), and the static one typically 7% (15, many measured at room temperature, whose mean errors reached 21%)."}, "notes": ["Perturbation theory here doesn't take r²SCAN with spin, so the electronic permittivity is HSE06's, on the same structure.", "The indices and the reflectance, at normal incidence, hold well below the gap and above the vibrations, and the polarisability is by Clausius and Mossotti's relation. A single permittivity is a mean over directions, and the single index and the reflectance follow from the mean electronic permittivity. The principal indices are listed lowest first, and the birefringence is their spread.", "Tensors have x along a and y in the plane of a and b, and a Born tensor is that of the atom at its site's listed position, with a row for each direction of the field. An element's sites are numbered in the structure's order.", "The listed frequencies are harmonic, at Γ and transverse, with each degenerate set given once. Stability away from Γ wasn't calculated.", "The static permittivity is for a cell that keeps its shape, so it leaves out any part from a piezoelectric strain.", "The remaining notes are on the crystal's structure and ground state.", "In our tests on oxides, the gap in r²SCAN with a U missed measured ones by 0.5 eV on average, and was about as often too wide as too narrow.", "r²SCAN+U can choose the wrong magnetic order, or give one to a crystal that really has none."], "caution": "Some of these results are doubtful; see the notes after them.", "structure": {"cell": {"a": 4.422, "c": 8.652}, "sites": [["Mn", "2a", 0, 0, 0], ["Cr", "2a", 0, 0, 0.3294], ["As", "2a", 0, 0, 0.6639], ["O", "4c", 0.1861, 0.1861, 0.8267], ["O", "4c", 0.1942, 0.1942, 0.5061], ["O", "4c", 0.2041, 0.2041, 0.1601]], "relaxed_in": "r²SCAN+U (U = 1.7 eV on Mn and 1 eV on Cr)", "starting_structure": "a calculated one from the Alexandria database"}, "values": {"static_permittivity": 14.5, "electronic_permittivity": 5.79, "ionic_permittivity": 8.71, "refractive_index": 2.41, "principal_refractive_indices": [2.337, 2.337, 2.538], "birefringence": 0.2, "reflectance_below_the_gap": 0.17, "electronic_polarisability_Å3_per_formula_unit": 12.4, "static_permittivity_tensor": [[15.1, 0, 0], [0, 15.1, 0], [0, 0, 13.3]], "electronic_permittivity_tensor": [[5.46, 0, 0], [0, 5.46, 0], [0, 0, 6.44]], "born_charges_e": [{"site": "Mn", "mean": 4.74, "tensor": [[4.48, -0.97, 0], [-0.97, 4.48, 0], [0, 0, 5.28]]}, {"site": "Cr", "mean": 3.22, "tensor": [[3.08, -0.71, 0], [-0.71, 3.08, 0], [0, 0, 3.5]]}, {"site": "As", "mean": 5.48, "tensor": [[5.46, -1.16, 0], [-1.16, 5.46, 0], [0, 0, 5.53]]}, {"site": "O1", "mean": -2.17, "tensor": [[-1.95, -0.76, 0.35], [-0.76, -1.95, 0.35], [0.24, 0.24, -2.61]]}, {"site": "O2", "mean": -2.3, "tensor": [[-2.45, -1.33, 0.18], [-1.33, -2.45, 0.18], [-0.14, -0.14, -1.99]]}, {"site": "O3", "mean": -2.25, "tensor": [[-2.1, -1.07, -0.22], [-1.07, -2.1, -0.22], [-0.3, -0.3, -2.56]]}], "infrared_active_frequencies_cm-1": [167, 214, 300, 314, 327, 344, 349, 386, 394, 410, 530, 538, 542, 576, 587, 590, 617, 636, 665, 677, 775, 804], "permittivity_that_each_adds": [0.02, 0.06, 0.46, 0.11, 1.4, 0.07, 1.57, 0.92, 0.12, 0.02, 0.01, 2.0, 0.34, 0.12, 0.12, 0.04, 0.36, 0.01, 0.95, 0.0, 0.0, 0.0], "other_optical_frequencies_cm-1": [132, 235, 242, 294, 335, 343, 364, 431, 447, 597, 607, 705, 730, 774, 823], "highest_polar_longitudinal_frequency_cm-1": 823}, "ground_state": {"method": "r²SCAN+U", "program": "dft", "energy_above_hull_meV_per_atom": 1, "magnetic_order": "ferrimagnetic"}, "notes_on_the_results": {"notes": ["Of the 8.71 that the ions add to the mean permittivity, 2.00 comes from the vibration at 538 cm⁻¹ (kinetic energy 69% O, 15% Mn and 12% Cr), 1.57 from that at 349 cm⁻¹ (54% O and 35% Mn) and 1.40 from that at 327 cm⁻¹ (51% O and 44% As). The lowest vibration that adds 0.1 or more is at 300 cm⁻¹ (42% O, 34% Cr and 17% As), and adds 0.46. The polar vibrations' mean frequency, weighted by what each adds and taken over inverse squares, is 408 cm⁻¹.", "The lowest optical vibration's kinetic energy is 100% O, and the highest one's 100% O.", "Where the gap without exact exchange is narrow or closed, as it is here, HSE06's electronic permittivity can be far off.", "For comparison, the crystal was relaxed again and calculated wholly in PBEsol, with a U of 2.8 eV on Cr and 3.9 eV on Mn. Its volume there is 0.3% larger. Its gap on the k-mesh is then 0.42 eV. That gives a mean electronic permittivity of 7.42 and a static one of 16.0, with the lowest vibration at 114 cm⁻¹. That relaxation, and any run in PBEsol with phonons or Berry phases, count in this record's times, but not in its values."]}, "run_times": {"this_property": ["r²SCAN+U finite-difference Γ-point phonons with their ground state (18 atoms, 128 k-points, spin-polarised): 3.5 min on 16 vCPUs (AMD EPYC).", "r²SCAN+U single point with Berry-phase polarisation, 22 runs (18 atoms, 405 k-points, spin-polarised): 18 to 90 s each on 16 vCPUs (AMD EPYC), summing to 16 min.", "HSE06 single point (18 atoms, 75 k-points, spin-polarised): 52 s on 16 vCPUs (AMD EPYC).", "HSE06 DFPT permittivity and Born charges with their ground state (18 atoms, 75 k-points, further k-points of its own for the field's response, spin-polarised): 3.4 min on 32 vCPUs (AMD EPYC).", "PBEsol+U single point, 14 runs (18 atoms, spin-polarised): from 10 s (36 k-points, light settings) to 38 s (216 k-points) on 4 vCPUs (AMD EPYC), summing to 4.3 min.", "PBEsol+U search for the lowest filling of the orbitals, 2 runs (18 atoms, 18 k-points, spin-polarised, light settings): 10 to 11 s each on 4 vCPUs (AMD EPYC).", "PBEsol+U relaxation (18 atoms, 100 k-points, spin-polarised, 6 steps): 15 s on 16 vCPUs (AMD EPYC).", "PBEsol+U single point with band energies (18 atoms, 216 k-points, bands at 92 k-points, spin-polarised): 20 s on 16 vCPUs (AMD EPYC).", "PBEsol+U single point with band energies, 2 runs (18 atoms, 216 k-points, spin-polarised): 34 s (bands at 11 k-points) and 37 s (bands at 12 k-points) on 4 vCPUs (AMD EPYC).", "PBEsol+U DFPT Γ-point phonons, permittivity and Born charges with their ground state (18 atoms, 128 k-points, 432-point k-mesh for the density and further k-points of its own for the field's response, spin-polarised): 2.6 min on 16 vCPUs (AMD EPYC).", "Together these used 8.5 vCPU-hours."]}}